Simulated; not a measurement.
{"formula": "TlCrTe2", "space_group": "P-3m1", "property": "plasma frequency and Fermi velocity", "method": {"name": "r²SCAN+rVV10", "program": "The DFT code and BoltzTraP2 26.3.1", "known_error": "In our tests on 28 metals, its plasma frequencies missed the measured ones by 13% in the median and were mostly too high, most of all in the magnets Fe and FeSn, at 1.7 and 2.6 times the measured."}, "notes": ["BoltzTraP2 interpolated the bands from 3234 irreducible k-points. The sums over the Fermi surface are at 300 K, without spin–orbit coupling. The plasma frequency is Drude's, unscreened. All electrons are taken to have one mean free path λ, which isn't calculated. Correlations that make electrons heavier are left out.", "These are the figures of the magnetic order that is given, and can change much with that order.", "The remaining notes are on the crystal's structure and ground state.", "r²SCAN+rVV10 can give a metal moments that are too large, or that the real one lacks, and can choose the wrong order."], "caution": "The crystal's structure or ground state is in some doubt; see the notes after the results.", "structure": {"cell": {"a": 4.078, "c": 7.891}, "sites": [["Tl", "1a", 0, 0, 0], ["Cr", "1b", 0, 0, 0.5], ["Te", "2d", "1/3", "2/3", 0.3153]], "relaxed_in": "r²SCAN+rVV10", "starting_structure": "a calculated one from the Materials Project"}, "values": {"plasma_frequency_eV": 1.53, "rms_fermi_velocity_1e5_m_per_s": 4.15, "resistivity_times_mean_free_path_1e-16_ohm_m2": 98.0, "lowest_plasma_frequency_eV": 1.31, "highest_plasma_frequency_eV": 1.64, "resistivity_times_mean_free_path_along_best_axis_1e-16_ohm_m2": 79.1, "resistivity_times_mean_free_path_along_worst_axis_1e-16_ohm_m2": 188}, "ground_state": {"method": "r²SCAN+rVV10", "program": "dft", "energy_above_hull_meV_per_atom": 0, "magnetic_order": "antiferromagnetic", "kind_of_order_is_decided_in_this_method": false}, "notes_on_the_results": {"notes": ["The plasma frequency is 1.64 eV in the ab plane and 1.31 along c, with a root mean square of 1.53.", "The resistivity times λ is 79.1 × 10⁻¹⁶ Ω m² in the ab plane and 188 along c, with a harmonic mean of 98.0.", "The remaining notes are on the crystal's structure and ground state.", "The magnetic order is undecided, since the lowest states are too close to rank with confidence."]}, "run_times": {"this_property": ["r²SCAN+rVV10 single point with band energies, 17 runs (16 atoms, 768 k-points, spin-polarised): from 34 s (bands at 27 k-points) to 2.2 min (bands at 553 k-points) on 16 vCPUs (AMD EPYC), summing to 26 min.", "BoltzTraP2, band interpolation and Boltzmann transport, 5 runs (16 atoms, 26 bands): from 3 s (27 irreducible k-points) to 17 s (1,106 irreducible k-points) on 4 vCPUs (Intel Xeon), summing to 36 s.", "BoltzTraP2, band interpolation and Boltzmann transport (16 atoms, 26 bands, 3,234 irreducible k-points): 58 s on 32 vCPUs (AMD EPYC).", "Together these used 7.6 vCPU-hours."]}}